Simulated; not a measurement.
{"formula": "Ba2MgAs2", "space_group": "Ibam", "property": "band gap under pressure", "method": {"name": "r²SCAN+rVV10, from cells of slightly less and more volume with the shape and atoms relaxed, at 0 K", "program": "dft", "known_error": "In our tests of r²SCAN on nine mostly stiff crystals without moments, the gap's dE/d ln V was on average 1.0 eV from the measured one and its dE/dP 7 meV per GPa, though a soft crystal's error per GPa can be many times that."}, "caution": "The crystal's structure or ground state is in some doubt; see the notes after the results.", "values": {"gap_slope_with_pressure_meV_per_GPa": -48.0, "gap_slope_with_log_volume_eV": 1.99, "least_direct_gap_slope_with_log_volume_eV": 1.99, "hydrostatic_bulk_modulus_GPa": 41.4}, "structure": {"cell": {"a": 7.138, "b": 13.41, "c": 6.622}, "sites": [["Ba", "8j", 0.1762, 0.3569, 0], ["Mg", "4a", 0, 0, 0.25], ["As", "8j", 0.2111, 0.1094, 0]], "relaxed_in": "r²SCAN+rVV10", "starting_structure": "a guess, made by putting other elements into another crystal's structure, and relaxing or resizing it with learned potentials"}, "ground_state": {"method": "r²SCAN+rVV10", "program": "dft", "energy_above_hull_meV_per_atom": 0, "band_gap_eV": 0.92, "magnetic_order": "none"}, "notes_on_the_results": {"notes": ["With 2% less and more volume (steps of 0.02 in ln V), and the shape and atoms relaxed, the pressure changes by +0.86 and −0.79 GPa, which is a bulk modulus of 41.4 GPa. Each 1% of volume changes a by 0.38%, b by 0.29% and c by 0.33%.", "The r²SCAN+rVV10 gap changes by −41 meV when squeezed and by +39 meV when stretched, so dE/d ln V is 1.99 eV and dE/dP is −48.0 meV per GPa.", "The gap stays direct, so the least direct gap has nearly the same slope.", "The remaining notes are on the crystal's structure and ground state.", "At its size, the gap in r²SCAN+rVV10 is typically 20 to 40% too narrow, by our tests, and can be under half the real one."]}, "run_times": {"this_property": ["r²SCAN+rVV10 relaxation in a fixed cell, 6 runs (10 atoms, 128 k-points): from 9 s (3 steps) to 17 s (4 steps) on 16 vCPUs (AMD EPYC), summing to 71 s.", "r²SCAN+rVV10 single point with band energies, 3 runs (10 atoms, 75 k-points, bands at 37 k-points): 6 to 8 s each on 16 vCPUs (AMD EPYC), summing to 22 s.", "Together these used 25 vCPU-minutes."]}}